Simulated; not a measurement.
{"formula": "Na4Pu3HfTe8", "space_group": "R-3m", "property": "band gap", "method": {"name": "HSE06, without phonons or spin–orbit coupling", "program": "dft"}, "notes": ["HSE06 exaggerates a metal's splitting of the spins, and can make a half-metal of one that really has no such gap, or no moments.", "The calculation keeps the crystal's symmetry, so it could miss a gap that needs orbitals or charges to order, or atoms to pair.", "The remaining notes are on the crystal's structure and ground state.", "A partly filled 5f shell has several states in r²SCAN, and a calculation can end in one that is up to 0.1 eV per atom above the lowest, with another gap and another ranking of the magnetic orders. In our tests, r²SCAN's volumes for metals with moments on plutonium ran from 6% too small to 10% too large.", "The ground state's moments on plutonium are the spins alone, without the orbital moments that spin–orbit coupling brings. The real moments on plutonium, and their order, may be quite different, and in many such metals they vanish.", "r²SCAN+rVV10 can give a metal moments that are too large, or that the real one lacks, and can choose the wrong order."], "caution": "Some of these results are doubtful; see the notes after them.", "structure": {"cell": {"a": 8.873, "c": 22.134}, "sites": [["Na", "3a", 0, 0, 0], ["Na", "9e", 0.5, 0, 0], ["Pu", "9d", 0.5, 0, 0.5], ["Hf", "3b", 0, 0, 0.5], ["Te", "6c", 0, 0, 0.2486], ["Te", "18h", 0.1555, 0.8445, 0.5771]], "relaxed_in": "r²SCAN+rVV10", "starting_structure": "a calculated one from the Alexandria database"}, "values": {"band_gap_eV": 0.0, "gap_of_one_spin_eV": 2.18}, "ground_state": {"method": "r²SCAN+rVV10", "program": "dft", "energy_above_hull_meV_per_atom": 6, "band_gap_eV": 0.0, "band_gap_with_spin_orbit_eV": 0.0, "magnetic_order": "ferromagnetic", "kind_of_order_is_decided_in_this_method": false}, "notes_on_the_results": {"notes": ["It is a half-metal in HSE06: the minority spin has a gap of 2.18 eV, with the Fermi level about 2.0 eV above the gap's lower edge.", "HSE06's state is the lower of two that were found with the d or f orbitals filled differently, by 1 meV per atom.", "In r²SCAN+rVV10 it is a half-metal too.", "The remaining notes are on the crystal's structure and ground state.", "The magnetic order is undecided, since the lowest states are too close to rank with confidence.", "The ground state's Fermi level lies about 0.1 eV above a gap of about 0.4 eV, with 1 electron between them for every 16 atoms. DFT can miss strong correlation in the 5f bands of plutonium, so the real states at the Fermi level may be quite different.", "Spin–orbit coupling takes the ground state's density of states at the Fermi level from 0.53 to 0.90 per eV per atom. So large a change may come from a sharp peak, and is then unreliable."], "on_the_method": {"known_error": "In our tests HSE06 and r²SCAN disagreed on which magnets are half-metals, as on Co₂MnSi and Co₂FeSi, and we have no test of one spin's gap against measurement."}}, "run_times": {"this_property": ["HSE06 single point with band energies (16 atoms, 3×3×3 k-mesh, bands at 8 k-points, spin-polarised): 20 min on 16 vCPUs (Intel Xeon).", "HSE06 single point with band energies (16 atoms, 3×3×3 k-mesh, bands at 8 k-points, spin-polarised): 51 min on 32 vCPUs (Intel Xeon).", "PBEsol+U single point, 3 runs (16 atoms, 9 k-points, spin-polarised): 33 s to 4.0 min each on 4 vCPUs (Intel Xeon), summing to 5.1 min.", "PBEsol+U search for the lowest filling of the orbitals (16 atoms, 9 k-points, spin-polarised, light settings): 15 min on 4 vCPUs (Intel Xeon).", "Together these used 34 vCPU-hours."]}}